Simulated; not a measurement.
{"formula": "Zn4B2O7", "space_group": "C2", "property": "band gap", "method": {"name": "HSE06, without phonons or spin–orbit coupling, but for the values that name the coupling", "program": "dft", "known_error": "In our tests on 31 oxides and halides of Zn, Cd, Ga, In, Ge, Sn or Sb, HSE06's gap was nearly always narrower than the measured one, by 0.55 eV on average."}, "structure": {"cell": {"a": 14.137, "b": 8.194, "c": 9.791, "beta": 116.81}, "sites": [["Zn", "4c", 0.0831, 0, 0.339], ["Zn", "4c", 0.0826, 0.5404, 0.8575], ["Zn", "4c", 0.1043, 0.3144, 0.1672], ["Zn", "4c", 0.1268, 0.7191, 0.1604], ["Zn", "4c", 0.1328, 0.1922, 0.7035], ["Zn", "4c", 0.1443, 0.8378, 0.6699], ["B", "2a", 0, 0.0132, 0], ["B", "2b", 0, 0.6026, 0.5], ["B", "4c", 0.2381, 0.2656, 0.5046], ["B", "4c", 0.2382, 0.2805, 0.0033], ["O", "2a", 0, 0.1814, 0], ["O", "4c", 0.0544, 0.0069, 0.6705], ["O", "4c", 0.0583, 0.5293, 0.1793], ["O", "4c", 0.06, 0.9305, 0.1338], ["O", "4c", 0.07, 0.6076, 0.6373], ["O", "4c", 0.1552, 0.2115, 0.3722], ["O", "4c", 0.1575, 0.3386, 0.8689], ["O", "4c", 0.1756, 0.8433, 0.497], ["O", "4c", 0.1808, 0.6936, 0.0039], ["O", "4c", 0.2342, 0.3073, 0.1382], ["O", "4c", 0.2388, 0.2456, 0.6445]], "relaxed_in": "r²SCAN", "starting_structure": "a calculated one from the Alexandria database"}, "values": {"band_gap_eV": 3.77, "gap_type": "direct", "valence_top_at": "Γ", "conduction_bottom_at": "Γ", "least_direct_gap_eV": 3.77, "band_gap_with_spin_orbit_eV": 3.77}, "ground_state": {"method": "r²SCAN", "program": "dft", "energy_above_hull_meV_per_atom": 120, "band_gap_eV": 2.46, "magnetic_order": "none"}, "notes_on_the_results": {"notes": ["Spin–orbit coupling doesn't change the gap in r²SCAN on this structure, and so is taken not to change HSE06's."]}, "run_times": {"this_property": ["HSE06 single point with band energies (39 atoms, 3×3×3 k-mesh, bands at 5 k-points): 1.9 min on 32 vCPUs (Intel Xeon).", "r²SCAN+SOC single point with band energies (39 atoms, 24 k-points, with a search for the band edges over many further k-points): 2.1 min on 16 vCPUs (AMD EPYC).", "Together these used 94 vCPU-minutes.", "Of these, the runs added for a study of the band edges with spin–orbit coupling (methods run: r²SCAN+SOC) used 33 vCPU-minutes.", "A calculation may also rest on runs that weren't added for it."]}}